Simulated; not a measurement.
{"series": "Ions by the loss of H from alkylamines, in the gas", "what_changes": "the number and sort of alkyl groups", "about": "These values are gathered from the members' own records, and the series may have further members that aren't given here. A pair of members is compared in the methods that have both. The methods disagree on it if two put it in opposite orders, each by more than any stated margin, and it's otherwise too close to tell if one is within that margin. Signs are counted likewise. A percentage is null where the mean size is within the margin. Agreement between methods doesn't show that they're right.", "quantities": [{"quantity": "the threshold at 0 K of dissociative attachment, with the electron on what is lost, in eV", "methods_and_checks": ["A threshold is the least energy that an electron has to bring for the parts at rest, with no barrier or resonance calculated, and a negative one means that the step gives out energy. Single points in PySCF, in a triple-zeta basis with diffuse functions (quadruple zeta for CCSD(T)), on ωB97X-D3(BJ) structures, with a shared spin–orbit shift and, unless the value is vertical, zero-point energy. A member may never have been made. Each ion has the lowest form that any start reached. Other isomers weren't searched for, and may lie lower. Thresholds of attachment aren't checked against measurements."], "members": [{"member": "e⁻ + NH3 → NH2 + H⁻", "ωB97M-V": 3.78, "PBE0-D3(BJ)": 3.83, "r²SCAN-D4": 3.68, "B2GP-PLYP-D3(BJ)": 3.94, "CCSD(T)": 3.81}, {"member": "e⁻ + MeNH2 → CH2NH2 + H⁻", "ωB97M-V": 3.13, "PBE0-D3(BJ)": 3.17, "r²SCAN-D4": 3.02, "B2GP-PLYP-D3(BJ)": 3.32, "CCSD(T)": 3.22}, {"member": "e⁻ + MeNH2 → NHMe + H⁻", "ωB97M-V": 3.42, "PBE0-D3(BJ)": 3.46, "r²SCAN-D4": 3.29, "B2GP-PLYP-D3(BJ)": 3.61, "CCSD(T)": 3.49}, {"member": "e⁻ + HNMe2 → CH2NHMe + H⁻", "ωB97M-V": 3.1, "PBE0-D3(BJ)": 3.15, "r²SCAN-D4": 3.01, "B2GP-PLYP-D3(BJ)": 3.3, "CCSD(T)": 3.2}, {"member": "e⁻ + HNMe2 → NMe2 + H⁻", "ωB97M-V": 3.16, "PBE0-D3(BJ)": 3.19, "r²SCAN-D4": 3.01, "B2GP-PLYP-D3(BJ)": 3.36, "CCSD(T)": 3.24}, {"member": "e⁻ + NMe3 → CH2NMe2 + H⁻", "ωB97M-V": 3.1, "PBE0-D3(BJ)": 3.14, "r²SCAN-D4": 3.02, "B2GP-PLYP-D3(BJ)": 3.29, "CCSD(T)": 3.2}, {"member": "e⁻ + EtNH2 → CH3CHNH2 + H⁻", "ωB97M-V": 3.08, "PBE0-D3(BJ)": 3.1, "r²SCAN-D4": 2.95, "B2GP-PLYP-D3(BJ)": 3.26, "CCSD(T)": 3.17}, {"member": "e⁻ + EtNH2 → NH2CH2CH2 + H⁻", "ωB97M-V": 3.54, "PBE0-D3(BJ)": 3.57, "r²SCAN-D4": 3.4, "B2GP-PLYP-D3(BJ)": 3.71, "CCSD(T)": 3.58}, {"member": "e⁻ + EtNH2 → NHEt + H⁻", "ωB97M-V": 3.42, "PBE0-D3(BJ)": 3.46, "r²SCAN-D4": 3.29, "B2GP-PLYP-D3(BJ)": 3.61, "CCSD(T)": 3.48}, {"member": "e⁻ + HNEtMe → CH3NHCHCH3 + H⁻", "ωB97M-V": 3.05, "PBE0-D3(BJ)": 3.07, "r²SCAN-D4": 2.93, "B2GP-PLYP-D3(BJ)": 3.24, "CCSD(T)": 3.15}, {"member": "e⁻ + HNEtMe → NEtMe + H⁻", "ωB97M-V": 3.15, "PBE0-D3(BJ)": 3.19, "r²SCAN-D4": 3.01, "B2GP-PLYP-D3(BJ)": 3.34, "CCSD(T)": 3.23}, {"member": "e⁻ + NEtMe2 → (CH3)2NCHCH3 + H⁻", "ωB97M-V": 3.08, "PBE0-D3(BJ)": 3.09, "r²SCAN-D4": 2.96, "B2GP-PLYP-D3(BJ)": 3.27, "CCSD(T)": 3.18}, {"member": "e⁻ + NEtMe2 → CH3N(CH2)CH2CH3 + H⁻", "ωB97M-V": 3.11, "PBE0-D3(BJ)": 3.14, "r²SCAN-D4": 3.02, "B2GP-PLYP-D3(BJ)": 3.3, "CCSD(T)": 3.2}, {"member": "e⁻ + HNEt2 → CH3CH2NHCH2CH2 + H⁻", "ωB97M-V": 3.54, "PBE0-D3(BJ)": 3.57, "r²SCAN-D4": 3.4, "B2GP-PLYP-D3(BJ)": 3.71, "CCSD(T)": 3.59}, {"member": "e⁻ + HNEt2 → CH3CHNHCH2CH3 + H⁻", "ωB97M-V": 3.08, "PBE0-D3(BJ)": 3.09, "r²SCAN-D4": 2.96, "B2GP-PLYP-D3(BJ)": 3.27, "CCSD(T)": 3.17}, {"member": "e⁻ + HNEt2 → NEt2 + H⁻", "ωB97M-V": 3.16, "PBE0-D3(BJ)": 3.2, "r²SCAN-D4": 3.02, "B2GP-PLYP-D3(BJ)": 3.37, "CCSD(T)": 3.25}, {"member": "e⁻ + NEt3 → CH3CH2N(CH2CH2)CH2CH3 + H⁻", "ωB97M-V": 3.51, "PBE0-D3(BJ)": 3.53, "r²SCAN-D4": 3.36, "B2GP-PLYP-D3(BJ)": 3.68, "CCSD(T)": 3.56}, {"member": "e⁻ + NEt3 → CH3CHN(CH2CH3)2 + H⁻", "ωB97M-V": 3.02, "PBE0-D3(BJ)": 3.03, "r²SCAN-D4": 2.89, "B2GP-PLYP-D3(BJ)": 3.2, "CCSD(T)": 3.11}, {"member": "e⁻ + pyrrolidine → C4H8N (SMILES [CH]1CCCN1) + H⁻", "ωB97M-V": 3.02, "PBE0-D3(BJ)": 3.04, "r²SCAN-D4": 2.9, "B2GP-PLYP-D3(BJ)": 3.21, "CCSD(T)": 3.12}, {"member": "e⁻ + pyrrolidine → NC4H8 + H⁻", "ωB97M-V": 3.06, "PBE0-D3(BJ)": 3.08, "r²SCAN-D4": 2.9, "B2GP-PLYP-D3(BJ)": 3.26, "CCSD(T)": 3.15}, {"member": "e⁻ + HNiPr2 → (CH3)2CHNHC(CH3)2 + H⁻", "ωB97M-V": 3.01, "PBE0-D3(BJ)": 2.99, "r²SCAN-D4": 2.85, "B2GP-PLYP-D3(BJ)": 3.19, "CCSD(T)": 3.11}, {"member": "e⁻ + HNiPr2 → (CH3)2CHNHCH(CH2)CH3 + H⁻", "ωB97M-V": 3.55, "PBE0-D3(BJ)": 3.57, "r²SCAN-D4": 3.41, "B2GP-PLYP-D3(BJ)": 3.71, "CCSD(T)": 3.59}, {"member": "e⁻ + HNiPr2 → NiPr2 + H⁻", "ωB97M-V": 3.2, "PBE0-D3(BJ)": 3.23, "r²SCAN-D4": 3.05, "B2GP-PLYP-D3(BJ)": 3.39, "CCSD(T)": 3.26}], "agreement": {"margin": 0.05, "all methods": {"on_each_member's_sign": {"agree": 23, "disagree": 0}, "on_each_pair's_order": {"agree": 174, "disagree": 0, "too_close_to_tell": 79}}, "PBE0-D3(BJ) against ωB97M-V": {"on_each_member's_sign": {"agree": 23, "disagree": 0}, "on_each_pair's_order": {"agree": 185, "disagree": 0, "too_close_to_tell": 68}, "mean_difference": 0.027, "mean_absolute_difference_as_percent_of_the_mean_size": 0.9, "mean_absolute_difference_in_changes_between_members_as_percent_of_their_mean_size": 7.2}, "r²SCAN-D4 against ωB97M-V": {"on_each_member's_sign": {"agree": 23, "disagree": 0}, "on_each_pair's_order": {"agree": 177, "disagree": 0, "too_close_to_tell": 76}, "mean_difference": -0.128, "mean_absolute_difference_as_percent_of_the_mean_size": 4.0, "mean_absolute_difference_in_changes_between_members_as_percent_of_their_mean_size": 10.6}, "B2GP-PLYP-D3(BJ) against ωB97M-V": {"on_each_member's_sign": {"agree": 23, "disagree": 0}, "on_each_pair's_order": {"agree": 189, "disagree": 0, "too_close_to_tell": 64}, "mean_difference": 0.186, "mean_absolute_difference_as_percent_of_the_mean_size": 5.7, "mean_absolute_difference_in_changes_between_members_as_percent_of_their_mean_size": 5.8}, "CCSD(T) against ωB97M-V": {"on_each_member's_sign": {"agree": 23, "disagree": 0}, "on_each_pair's_order": {"agree": 181, "disagree": 0, "too_close_to_tell": 72}, "mean_difference": 0.0778, "mean_absolute_difference_as_percent_of_the_mean_size": 2.4, "mean_absolute_difference_in_changes_between_members_as_percent_of_their_mean_size": 10.6}}}, {"quantity": "the threshold at 0 K of dissociative ionisation, in eV", "methods_and_checks": ["A threshold is the least energy that an electron has to bring for the parts at rest, with no barrier or resonance calculated, and a negative one means that the step gives out energy. Single points in PySCF, in a triple-zeta basis with diffuse functions (quadruple zeta for CCSD(T)), on ωB97X-D3(BJ) structures, with a shared spin–orbit shift and, unless the value is vertical, zero-point energy. A member may never have been made. Each ion has the lowest form that any start reached. Other isomers weren't searched for, and may lie lower. The check that follows covers only the members that are marked as within it. On 16 measured thresholds of dissociative ionisation (of halomethanes, three hydrides and three carbonyls), ωB97M-V is off by a mean of 0.25 eV (2.1%), which passes the limit of 3% that was set beforehand, as do its trends."], "members": [{"member": "e⁻ + NH3 → NH2⁺ + H + 2 e⁻", "note": "It's within the check.", "ωB97M-V": 15.65, "PBE0-D3(BJ)": 15.51, "r²SCAN-D4": 15.44, "B2GP-PLYP-D3(BJ)": 15.53, "CCSD(T)": 15.66}, {"member": "e⁻ + MeNH2 → CH2NH2⁺ + H + 2 e⁻", "note": "It's within the check.", "ωB97M-V": 10.13, "PBE0-D3(BJ)": 10.14, "r²SCAN-D4": 10.16, "B2GP-PLYP-D3(BJ)": 10.08, "CCSD(T)": 10.16}, {"member": "e⁻ + MeNH2 → NHMe⁺ (rearranged) + H + 2 e⁻", "note": "NHMe⁺ has 1 stretched or broken C–H bond (2.00 Å) and 1 new N–H contact at a bonding distance (1.02 Å). So this value isn't comparable with an intact ion's.", "ωB97M-V": 10.13, "PBE0-D3(BJ)": 10.14, "r²SCAN-D4": 10.16, "B2GP-PLYP-D3(BJ)": 10.08, "CCSD(T)": 10.16}, {"member": "e⁻ + HNMe2 → CH2NHMe⁺ + H + 2 e⁻", "note": "It's within the check.", "ωB97M-V": 9.68, "PBE0-D3(BJ)": 9.66, "r²SCAN-D4": 9.68, "B2GP-PLYP-D3(BJ)": 9.6, "CCSD(T)": 9.69}, {"member": "e⁻ + HNMe2 → NMe2⁺ (rearranged) + H + 2 e⁻", "note": "NMe2⁺ has 1 stretched or broken C–H bond (1.97 Å) and 1 new N–H contact at a bonding distance (1.02 Å). So this value isn't comparable with an intact ion's.", "ωB97M-V": 9.68, "PBE0-D3(BJ)": 9.66, "r²SCAN-D4": 9.68, "B2GP-PLYP-D3(BJ)": 9.6, "CCSD(T)": 9.69}, {"member": "e⁻ + NMe3 → CH2NMe2⁺ + H + 2 e⁻", "note": "It's within the check.", "ωB97M-V": 9.38, "PBE0-D3(BJ)": 9.35, "r²SCAN-D4": 9.37, "B2GP-PLYP-D3(BJ)": 9.27, "CCSD(T)": 9.38}, {"member": "e⁻ + EtNH2 → CH3CHNH2⁺ + H + 2 e⁻", "note": "It's within the check.", "ωB97M-V": 9.47, "PBE0-D3(BJ)": 9.43, "r²SCAN-D4": 9.43, "B2GP-PLYP-D3(BJ)": 9.43, "CCSD(T)": 9.57}, {"member": "e⁻ + EtNH2 → NH2CH2CH2⁺ (rearranged) + H + 2 e⁻", "note": "NH2CH2CH2⁺ has 1 stretched or broken C–H bond (2.09 Å) and 1 new C–H contact at a bonding distance (1.10 Å). So this value isn't comparable with an intact ion's.", "ωB97M-V": 9.47, "PBE0-D3(BJ)": 9.43, "r²SCAN-D4": 9.43, "B2GP-PLYP-D3(BJ)": 9.43, "CCSD(T)": 9.57}, {"member": "e⁻ + EtNH2 → NHEt⁺ (rearranged) + H + 2 e⁻", "note": "NHEt⁺ has 1 stretched or broken C–H bond (2.01 Å) and 1 new N–H contact at a bonding distance (1.02 Å). So this value isn't comparable with an intact ion's.", "ωB97M-V": 9.47, "PBE0-D3(BJ)": 9.43, "r²SCAN-D4": 9.43, "B2GP-PLYP-D3(BJ)": 9.43, "CCSD(T)": 9.57}, {"member": "e⁻ + HNEtMe → CH3NHCHCH3⁺ + H + 2 e⁻", "note": "It's within the check.", "ωB97M-V": 9.1, "PBE0-D3(BJ)": 9.05, "r²SCAN-D4": 9.05, "B2GP-PLYP-D3(BJ)": 9.03, "CCSD(T)": 9.17}, {"member": "e⁻ + HNEtMe → NEtMe⁺ (rearranged) + H + 2 e⁻", "note": "NEtMe⁺ has 1 stretched or broken C–H bond (1.97 Å) and 1 new N–H contact at a bonding distance (1.02 Å). So this value isn't comparable with an intact ion's.", "ωB97M-V": 9.1, "PBE0-D3(BJ)": 9.05, "r²SCAN-D4": 9.05, "B2GP-PLYP-D3(BJ)": 9.03, "CCSD(T)": 9.17}, {"member": "e⁻ + NEtMe2 → (CH3)2NCHCH3⁺ + H + 2 e⁻", "note": "It's within the check.", "ωB97M-V": 8.94, "PBE0-D3(BJ)": 8.85, "r²SCAN-D4": 8.87, "B2GP-PLYP-D3(BJ)": 8.84, "CCSD(T)": 8.98}, {"member": "e⁻ + NEtMe2 → CH3N(CH2)CH2CH3⁺ + H + 2 e⁻", "note": "It's within the check.", "ωB97M-V": 9.26, "PBE0-D3(BJ)": 9.21, "r²SCAN-D4": 9.22, "B2GP-PLYP-D3(BJ)": 9.16, "CCSD(T)": 9.26}, {"member": "e⁻ + HNEt2 → CH3CH2NHCH2CH2⁺ (rearranged) + H + 2 e⁻", "note": "CH3CH2NHCH2CH2⁺ has 1 stretched or broken C–H bond (2.11 Å) and 1 new C–H contact at a bonding distance (1.10 Å). So this value isn't comparable with an intact ion's.", "ωB97M-V": 9.02, "PBE0-D3(BJ)": 8.95, "r²SCAN-D4": 8.96, "B2GP-PLYP-D3(BJ)": 8.94, "CCSD(T)": 9.08}, {"member": "e⁻ + HNEt2 → CH3CHNHCH2CH3⁺ + H + 2 e⁻", "note": "It's within the check.", "ωB97M-V": 9.02, "PBE0-D3(BJ)": 8.95, "r²SCAN-D4": 8.96, "B2GP-PLYP-D3(BJ)": 8.94, "CCSD(T)": 9.08}, {"member": "e⁻ + HNEt2 → NEt2⁺ (rearranged) + H + 2 e⁻", "note": "NEt2⁺ has 1 stretched or broken C–H bond (1.97 Å) and 1 new N–H contact at a bonding distance (1.02 Å). So this value isn't comparable with an intact ion's.", "ωB97M-V": 9.02, "PBE0-D3(BJ)": 8.95, "r²SCAN-D4": 8.96, "B2GP-PLYP-D3(BJ)": 8.94, "CCSD(T)": 9.08}, {"member": "e⁻ + NEt3 → CH3CH2N(CH2CH2)CH2CH3⁺ (rearranged) + H + 2 e⁻", "note": "CH3CH2N(CH2CH2)CH2CH3⁺ has 1 stretched or broken C–H bond (2.11 Å) and 1 new C–H contact at a bonding distance (1.10 Å). So this value isn't comparable with an intact ion's.", "ωB97M-V": 8.66, "PBE0-D3(BJ)": 8.57, "r²SCAN-D4": 8.58, "B2GP-PLYP-D3(BJ)": 8.54, "CCSD(T)": 8.69}, {"member": "e⁻ + NEt3 → CH3CHN(CH2CH3)2⁺ + H + 2 e⁻", "note": "It's within the check.", "ωB97M-V": 8.66, "PBE0-D3(BJ)": 8.57, "r²SCAN-D4": 8.58, "B2GP-PLYP-D3(BJ)": 8.54, "CCSD(T)": 8.69}, {"member": "e⁻ + pyrrolidine → C4H8N⁺ (from the SMILES [CH]1CCCN1) + H + 2 e⁻", "note": "It's within the check.", "ωB97M-V": 9.02, "PBE0-D3(BJ)": 8.96, "r²SCAN-D4": 8.98, "B2GP-PLYP-D3(BJ)": 8.95, "CCSD(T)": 9.09}, {"member": "e⁻ + pyrrolidine → NC4H8⁺ (rearranged) + H + 2 e⁻", "note": "NC4H8⁺ has 1 stretched or broken C–H bond (2.02 Å) and 1 new N–H contact at a bonding distance (1.02 Å). So this value isn't comparable with an intact ion's.", "ωB97M-V": 9.02, "PBE0-D3(BJ)": 8.96, "r²SCAN-D4": 8.97, "B2GP-PLYP-D3(BJ)": 8.94, "CCSD(T)": 9.09}, {"member": "e⁻ + HNiPr2 → (CH3)2CHNHC(CH3)2⁺ + H + 2 e⁻", "note": "It's within the check.", "ωB97M-V": 8.56, "PBE0-D3(BJ)": 8.46, "r²SCAN-D4": 8.47, "B2GP-PLYP-D3(BJ)": 8.48, "CCSD(T)": 8.66}, {"member": "e⁻ + HNiPr2 → (CH3)2CHNHCH(CH2)CH3⁺ (rearranged) + H + 2 e⁻", "note": "(CH3)2CHNHCH(CH2)CH3⁺ has 1 stretched or broken C–H bond (2.12 Å) and 1 new C–H contact at a bonding distance (1.10 Å). So this value isn't comparable with an intact ion's.", "ωB97M-V": 8.56, "PBE0-D3(BJ)": 8.46, "r²SCAN-D4": 8.47, "B2GP-PLYP-D3(BJ)": 8.48, "CCSD(T)": 8.66}, {"member": "e⁻ + HNiPr2 → NiPr2⁺ (rearranged) + H + 2 e⁻", "note": "NiPr2⁺ has 1 stretched or broken C–H bond (1.97 Å) and 1 new N–H contact at a bonding distance (1.02 Å). So this value isn't comparable with an intact ion's.", "ωB97M-V": 8.56, "PBE0-D3(BJ)": 8.46, "r²SCAN-D4": 8.47, "B2GP-PLYP-D3(BJ)": 8.48, "CCSD(T)": 8.66}], "agreement": {"margin": 0.05, "all methods": {"on_each_member's_sign": {"agree": 23, "disagree": 0}, "on_each_pair's_order": {"agree": 227, "disagree": 0, "too_close_to_tell": 26}}, "PBE0-D3(BJ) against ωB97M-V": {"on_each_member's_sign": {"agree": 23, "disagree": 0}, "on_each_pair's_order": {"agree": 233, "disagree": 0, "too_close_to_tell": 20}, "mean_difference": -0.0591, "mean_absolute_difference_as_percent_of_the_mean_size": 0.6, "mean_absolute_difference_in_changes_between_members_as_percent_of_their_mean_size": 4.0}, "r²SCAN-D4 against ωB97M-V": {"on_each_member's_sign": {"agree": 23, "disagree": 0}, "on_each_pair's_order": {"agree": 233, "disagree": 0, "too_close_to_tell": 20}, "mean_difference": -0.0517, "mean_absolute_difference_as_percent_of_the_mean_size": 0.6, "mean_absolute_difference_in_changes_between_members_as_percent_of_their_mean_size": 4.9}, "B2GP-PLYP-D3(BJ) against ωB97M-V": {"on_each_member's_sign": {"agree": 23, "disagree": 0}, "on_each_pair's_order": {"agree": 233, "disagree": 0, "too_close_to_tell": 20}, "mean_difference": -0.0791, "mean_absolute_difference_as_percent_of_the_mean_size": 0.8, "mean_absolute_difference_in_changes_between_members_as_percent_of_their_mean_size": 2.7}, "CCSD(T) against ωB97M-V": {"on_each_member's_sign": {"agree": 23, "disagree": 0}, "on_each_pair's_order": {"agree": 227, "disagree": 0, "too_close_to_tell": 26}, "mean_difference": 0.0543, "mean_absolute_difference_as_percent_of_the_mean_size": 0.6, "mean_absolute_difference_in_changes_between_members_as_percent_of_their_mean_size": 4.0}}}, {"quantity": "the threshold at 0 K of dissociative attachment, with the electron on what remains, in eV", "methods_and_checks": ["A threshold is the least energy that an electron has to bring for the parts at rest, with no barrier or resonance calculated, and a negative one means that the step gives out energy. Single points in PySCF, in a triple-zeta basis with diffuse functions (quadruple zeta for CCSD(T)), on ωB97X-D3(BJ) structures, with a shared spin–orbit shift and, unless the value is vertical, zero-point energy. A member may never have been made. Each ion has the lowest form that any start reached. Other isomers weren't searched for, and may lie lower. Thresholds of attachment aren't checked against measurements."], "members": [{"member": "e⁻ + NH3 → NH2⁻ + H", "ωB97M-V": 3.87, "PBE0-D3(BJ)": 3.87, "r²SCAN-D4": 3.83, "B2GP-PLYP-D3(BJ)": 3.81, "CCSD(T)": 3.81}, {"member": "e⁻ + MeNH2 → CH2NH2⁻ + H", "ωB97M-V": 4.44, "PBE0-D3(BJ)": 4.46, "r²SCAN-D4": 4.44, "B2GP-PLYP-D3(BJ)": 4.46, "CCSD(T)": 4.44}, {"member": "e⁻ + MeNH2 → NHMe⁻ + H", "ωB97M-V": 3.8, "PBE0-D3(BJ)": 3.78, "r²SCAN-D4": 3.72, "B2GP-PLYP-D3(BJ)": 3.76, "CCSD(T)": 3.77}, {"member": "e⁻ + HNMe2 → CH2NHMe⁻ + H", "ωB97M-V": 4.38, "PBE0-D3(BJ)": 4.38, "r²SCAN-D4": 4.32, "B2GP-PLYP-D3(BJ)": 4.39, "CCSD(T)": 4.33}, {"member": "e⁻ + HNMe2 → NMe2⁻ + H", "ωB97M-V": 3.46, "PBE0-D3(BJ)": 3.38, "r²SCAN-D4": 3.29, "B2GP-PLYP-D3(BJ)": 3.4, "CCSD(T)": 3.45}, {"member": "e⁻ + NMe3 → CH2NMe2⁻ + H", "ωB97M-V": 4.19, "PBE0-D3(BJ)": 4.18, "r²SCAN-D4": 4.1, "B2GP-PLYP-D3(BJ)": 4.17, "CCSD(T)": 4.13}, {"member": "e⁻ + EtNH2 → CH3CHNH2⁻ + H", "ωB97M-V": 4.34, "PBE0-D3(BJ)": 4.3, "r²SCAN-D4": 4.24, "B2GP-PLYP-D3(BJ)": 4.32, "CCSD(T)": 4.31}, {"member": "e⁻ + EtNH2 → NH2CH2CH2⁻ + H", "ωB97M-V": 4.05, "PBE0-D3(BJ)": 4.04, "r²SCAN-D4": 4.0, "B2GP-PLYP-D3(BJ)": 4.03, "CCSD(T)": 4.01}, {"member": "e⁻ + EtNH2 → NHEt⁻ + H", "ωB97M-V": 3.66, "PBE0-D3(BJ)": 3.64, "r²SCAN-D4": 3.57, "B2GP-PLYP-D3(BJ)": 3.61, "CCSD(T)": 3.62}, {"member": "e⁻ + HNEtMe → CH3NHCHCH3⁻ + H", "ωB97M-V": 4.26, "PBE0-D3(BJ)": 4.22, "r²SCAN-D4": 4.15, "B2GP-PLYP-D3(BJ)": 4.25, "CCSD(T)": 4.24}, {"member": "e⁻ + HNEtMe → NEtMe⁻ + H", "ωB97M-V": 3.35, "PBE0-D3(BJ)": 3.28, "r²SCAN-D4": 3.18, "B2GP-PLYP-D3(BJ)": 3.28, "CCSD(T)": 3.33}, {"member": "e⁻ + NEtMe2 → (CH3)2NCHCH3⁻ + H", "ωB97M-V": 4.19, "PBE0-D3(BJ)": 4.16, "r²SCAN-D4": 4.07, "B2GP-PLYP-D3(BJ)": 4.16, "CCSD(T)": 4.12}, {"member": "e⁻ + NEtMe2 → CH3N(CH2)CH2CH3⁻ + H", "ωB97M-V": 4.2, "PBE0-D3(BJ)": 4.18, "r²SCAN-D4": 4.1, "B2GP-PLYP-D3(BJ)": 4.18, "CCSD(T)": 4.14}, {"member": "e⁻ + HNEt2 → CH3CH2NHCH2CH2⁻ + H", "ωB97M-V": 4.04, "PBE0-D3(BJ)": 4.04, "r²SCAN-D4": 3.99, "B2GP-PLYP-D3(BJ)": 4.05, "CCSD(T)": 4.01}, {"member": "e⁻ + HNEt2 → CH3CHNHCH2CH3⁻ + H", "ωB97M-V": 4.22, "PBE0-D3(BJ)": 4.18, "r²SCAN-D4": 4.12, "B2GP-PLYP-D3(BJ)": 4.21, "CCSD(T)": 4.2}, {"member": "e⁻ + HNEt2 → NEt2⁻ + H", "ωB97M-V": 3.27, "PBE0-D3(BJ)": 3.2, "r²SCAN-D4": 3.1, "B2GP-PLYP-D3(BJ)": 3.21, "CCSD(T)": 3.24}, {"member": "e⁻ + NEt3 → CH3CH2N(CH2CH2)CH2CH3⁻ + H", "ωB97M-V": 3.97, "PBE0-D3(BJ)": 3.98, "r²SCAN-D4": 3.89, "B2GP-PLYP-D3(BJ)": 3.97, "CCSD(T)": 3.93}, {"member": "e⁻ + NEt3 → CH3CHN(CH2CH3)2⁻ + H", "ωB97M-V": 4.05, "PBE0-D3(BJ)": 4.01, "r²SCAN-D4": 3.95, "B2GP-PLYP-D3(BJ)": 4.04, "CCSD(T)": 4.02}, {"member": "e⁻ + pyrrolidine → C4H8N⁻ (from the SMILES [CH]1CCCN1) + H", "ωB97M-V": 4.15, "PBE0-D3(BJ)": 4.13, "r²SCAN-D4": 4.05, "B2GP-PLYP-D3(BJ)": 4.13, "CCSD(T)": 4.11}, {"member": "e⁻ + pyrrolidine → NC4H8⁻ + H", "ωB97M-V": 3.33, "PBE0-D3(BJ)": 3.25, "r²SCAN-D4": 3.13, "B2GP-PLYP-D3(BJ)": 3.23, "CCSD(T)": 3.25}, {"member": "e⁻ + HNiPr2 → (CH3)2CHNHC(CH3)2⁻ + H", "ωB97M-V": 3.94, "PBE0-D3(BJ)": 3.86, "r²SCAN-D4": 3.77, "B2GP-PLYP-D3(BJ)": 3.89, "CCSD(T)": 3.89}, {"member": "e⁻ + HNiPr2 → (CH3)2CHNHCH(CH2)CH3⁻ + H", "ωB97M-V": 3.94, "PBE0-D3(BJ)": 3.95, "r²SCAN-D4": 3.88, "B2GP-PLYP-D3(BJ)": 3.95, "CCSD(T)": 3.9}, {"member": "e⁻ + HNiPr2 → NiPr2⁻ + H", "ωB97M-V": 3.23, "PBE0-D3(BJ)": 3.18, "r²SCAN-D4": 3.07, "B2GP-PLYP-D3(BJ)": 3.16, "CCSD(T)": 3.16}], "agreement": {"margin": 0.05, "all methods": {"on_each_member's_sign": {"agree": 23, "disagree": 0}, "on_each_pair's_order": {"agree": 224, "disagree": 1, "too_close_to_tell": 28}}, "PBE0-D3(BJ) against ωB97M-V": {"on_each_member's_sign": {"agree": 23, "disagree": 0}, "on_each_pair's_order": {"agree": 228, "disagree": 0, "too_close_to_tell": 25}, "mean_difference": -0.0296, "mean_absolute_difference_as_percent_of_the_mean_size": 0.8, "mean_absolute_difference_in_changes_between_members_as_percent_of_their_mean_size": 8.5}, "r²SCAN-D4 against ωB97M-V": {"on_each_member's_sign": {"agree": 23, "disagree": 0}, "on_each_pair's_order": {"agree": 227, "disagree": 1, "too_close_to_tell": 25}, "mean_difference": -0.103, "mean_absolute_difference_as_percent_of_the_mean_size": 2.6, "mean_absolute_difference_in_changes_between_members_as_percent_of_their_mean_size": 13.6}, "B2GP-PLYP-D3(BJ) against ωB97M-V": {"on_each_member's_sign": {"agree": 23, "disagree": 0}, "on_each_pair's_order": {"agree": 232, "disagree": 0, "too_close_to_tell": 21}, "mean_difference": -0.0291, "mean_absolute_difference_as_percent_of_the_mean_size": 0.9, "mean_absolute_difference_in_changes_between_members_as_percent_of_their_mean_size": 8.5}, "CCSD(T) against ωB97M-V": {"on_each_member's_sign": {"agree": 23, "disagree": 0}, "on_each_pair's_order": {"agree": 232, "disagree": 0, "too_close_to_tell": 21}, "mean_difference": -0.04, "mean_absolute_difference_as_percent_of_the_mean_size": 1.0, "mean_absolute_difference_in_changes_between_members_as_percent_of_their_mean_size": 5.5}}}]}